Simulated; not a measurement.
{"formula": "La2Ti2O7", "space_group": "P2_1", "property": "a calculation that gave no result", "of": "relaxed structure and ground state", "method": {"name": "MS2", "program": "VASP 6.6.1", "in_general": "The crystal is relaxed with density functional theory in VASP, a plane-wave PAW code, using MS2, a meta-GGA functional, with spin. DFT starts from a learned potential's guess (PET-MAD or PET-OMat) where that lies near the starting structure, and from the starting structure too where the guess goes far. A few collinear magnetic orders are tried wherever a moment survives, and the relaxation keeps the starting symmetry unless such an order lowers it. All this is at 0 K, for perfectly ordered crystals, without zero-point energy, spin–orbit coupling, a Hubbard U or long-range dispersion forces. VASP gives the energies, forces and stresses, and our own optimiser moves the atoms and the cell, with the stress corrected for the finite cutoff. In our tests, runs on one structure settled in states up to 0.17 eV per atom apart, and volumes were up to 8% too small."}, "notes": ["Its times may leave out other runs that it had begun."], "structure": {"relaxed_in": null, "starting_structure": "a measured one from the Crystallography Open Database", "before_relaxation": {"space_group": "P2_1", "cell": {"a": 7.8, "b": 5.546, "c": 13.011, "beta": 98.6}, "sites": [["La", "2a", 0.1475, 0, 0.0836], ["La", "2a", 0.2259, 0.587, 0.4007], ["La", "2a", 0.2789, 0.0913, 0.6138], ["La", "2a", 0.3502, 0.5387, 0.8909], ["Ti", "2a", 0.032, 0.5783, 0.6191], ["Ti", "2a", 0.078, 0.0467, 0.8228], ["Ti", "2a", 0.4167, 0.5438, 0.1737], ["Ti", "2a", 0.4729, 0.0815, 0.38], ["O", "2a", 0.03, 0.3173, 0.516], ["O", "2a", 0.033, 0.8813, 0.687], ["O", "2a", 0.089, 0.7873, 0.909], ["O", "2a", 0.098, 0.3723, 0.726], ["O", "2a", 0.121, 0.2633, 0.932], ["O", "2a", 0.175, 0.6203, 0.2], ["O", "2a", 0.224, 0.0423, 0.391], ["O", "2a", 0.275, 0.6433, 0.59], ["O", "2a", 0.327, 0.0183, 0.812], ["O", "2a", 0.387, 0.2723, 0.102], ["O", "2a", 0.401, 0.7523, 0.06], ["O", "2a", 0.441, 0.3863, 0.311], ["O", "2a", 0.479, 0.3153, 0.52], ["O", "2a", 0.483, 0.8783, 0.271]]}}, "notes_on_the_results": {"notes": ["It was stopped before it finished."]}, "run_times": {"this_calculation": ["The learned potential PET-MAD, first guess at the structure, which DFT may not use (44 atoms): 22 s on 4 vCPUs (AMD EPYC).", "VASP, MS2 single point (44 atoms, 12 k-points, spin-polarised, light settings): 27 min on 16 vCPUs (AMD EPYC).", "The learned potential PET-OMat, finite-difference Hessian to precondition DFT's relaxation (44 atoms): 40 s on 4 vCPUs (AMD EPYC).", "VASP, MS2 relaxation (44 atoms, 12 k-points, 12 steps): 5.8 h on 16 vCPUs (AMD EPYC).", "VASP, MS2 single point, unfinished (44 atoms, 48 k-points): 6.0 h on 16 vCPUs (AMD EPYC).", "Together these used 196 vCPU-hours."]}}